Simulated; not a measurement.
{"formula": "CdSnAsP", "space_group": "I2_12_12_1", "property": "point defect", "of": {"defect": "Sn vacancy"}, "method": {"name": "HSE06 supercell at one k-point, with the atoms held where r²SCAN+rVV10 left them after a search in PBEsol, and corrected for its size", "program": "VASP 6.6.1, with our DFT code for the band gap and the permittivities, and pydefect 0.10.1 for the correction", "known_error": "This sort of defect wasn't checked systematically, but donors' levels deeper than 0.1 eV were 0.3 eV from measured ones on average, and anion vacancies' 0.5 eV."}, "caution": "Some of these results are doubtful; see the notes after them.", "structure": {"cell": {"a": 5.967, "b": 6.04, "c": 11.78}, "sites": [["Cd", "4c", 0, 0.25, 0.1157], ["Sn", "4c", 0, 0.25, 0.6237], ["As", "4a", 0.2479, 0, 0.25], ["P", "4b", 0.25, 0.5122, 0]], "relaxed_in": "r²SCAN+rVV10", "starting_structure": "a calculated one, made by putting other elements into a structure from the Materials Project or the Crystallography Open Database and relaxing it with the learned potential PET-OMat"}, "values": {"host_band_gap_eV": 0.75, "stable_charges": null, "transition_levels": [{"charges": "+2/+1", "above_valence_band_eV": null, "below_conduction_band_eV": null}, {"charges": "+1/0", "above_valence_band_eV": null, "below_conduction_band_eV": null}]}, "ground_state": {"method": "r²SCAN+rVV10", "program": "our DFT code", "energy_above_hull_meV_per_atom": 4, "magnetic_order": "none"}, "notes_on_the_results": {"notes": ["Charges from +2 to −4 were calculated, in a supercell of 48 atoms whose images lie 11.2 Å apart. There, at one mean-value k-point, away from Γ, VASP relaxed 48 defect structures with PBEsol, and then, with r²SCAN+rVV10, the best at each charge that the defect held. A relaxation stops, often at its first step in the second functional, once it is predicted to gain under 4 meV more in the first or 8 meV in the second, and that gain is counted. One that runs out of steps may have up to 50 meV left. The size correction (after Kumagai and Oba) uses a static permittivity of 13.5 to 14.3 by axis, from our DFT code's perturbation theory with r²SCAN. That functional gives this crystal a direct gap of only 0.42 eV, so the permittivity is a rough one, from a coarse k-mesh that avoids the points of high symmetry.", "VASP then ran HSE06 on three of the defect's structures and on the perfect cell, with the atoms held. Those are the states that were stable in r²SCAN or might become so, and the hybrid hasn't tested any other charge. The valence-band top is the perfect cell's highest level, moved by r²SCAN's step from its k-point to the true top, and the gap of 0.7 eV is HSE06's by our DFT code. These values leave out spin–orbit coupling, which narrows the ground state's gap by 0.04 eV.", "A carrier is widely spread in the hybrid. In so small a cell its exchange with itself and the size correction then make its level too deep, so that isn't settled.", "As the Fermi level rises through the gap, the defect's charge seems to go from +2 to +1, then 0. (+2/+1) isn't settled, and came out 0.08 eV above the valence-band top and 0.67 eV below the conduction-band bottom. (+1/0) isn't settled, and came out 0.08 eV above the valence-band top and 0.67 eV below the conduction-band bottom. No negative state was found to be stable in the gap.", "Counting from the valence-band top, the study from r²SCAN+rVV10's energies, in the same gap, has (+2/0) at 0.00 eV.", "At a charge of 0, one As atom nearby moves 2.4 Å, into the empty site, and then has 2 P at 2.37 Å and 1 As at 2.51 Å. At a charge of +1, with one unpaired electron, one As atom nearby moves 2.4 Å, into the empty site, and then has 2 P at 2.37 Å and 1 As at 2.49 Å. At a charge of +2, one As atom nearby moves 2.4 Å, into the empty site, and then has 2 P at 2.37 Å and 1 As at 2.49 Å.", "At a charge of +1 a carrier has a wide orbital, which in so small a cell gains up to 0.10 eV too much by exchange with itself, so it may be bound that much less.", "At a charge of −2 or above, the vacancy's holes can bond the anions around it in many ways. So further starting structures brought those anions together, or moved one towards the empty site. The most promising new structures, if any, were also relaxed in r²SCAN+rVV10, and count where it finds them clearly lower. A still lower one isn't ruled out. That near the valence-band top, and at so high a charge, (+2/+1) may not lie in the gap at all, given the error of the correction for the cell's size.", "At a charge of 0, +1 and +2 it has in effect become As on Sn's site beside a vacancy of As. No barrier to that change was calculated, so a plain vacancy may persist, with other levels. Only the nearest neighbours are listed, so longer bonds may be left out.", "Another form of this crystal is 2 meV per atom lower, so this one may be unstable to a distortion that this supercell can't hold.", "The remaining notes are on the crystal's structure and ground state.", "In r²SCAN+rVV10, a gap as narrow as this crystal's is often half the real one, or less."]}, "run_times": {"this_property": ["Our DFT code, r²SCAN single point, 2 runs (8 atoms): 11 s (48 k-points) and 15 s (200 k-points) on 4 vCPUs (AMD EPYC).", "Our DFT code, r²SCAN single point with band energies (8 atoms, 135 k-points, bands at 115 k-points): 12 s on 16 vCPUs (AMD EPYC).", "Our DFT code, r²SCAN single point with band energies, 2 runs (8 atoms, bands at 4 k-points): 9 s (5×5×5 k-mesh) and 16 s (135 k-points) on 4 vCPUs (AMD EPYC).", "Our DFT code, HSE06 single point (8 atoms, 75 k-points): 52 s on 16 vCPUs (AMD EPYC).", "Our DFT code, r²SCAN DFPT permittivity and Born charges with their ground state (8 atoms, 48 k-points): 4.8 min on 4 vCPUs (AMD EPYC).", "Our DFT code, r²SCAN DFPT Γ-point phonons with their ground state (8 atoms, 48 k-points): 12 min on 16 vCPUs (AMD EPYC).", "pydefect, finite-size charge corrections, 46 runs: 2 to 3 s each on 4 vCPUs, summing to 97 s.", "Its runs, timed or not, include those on the perfect crystal, and the semilocal search for the defect's structures."]}}